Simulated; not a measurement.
{"material": "amorphous SiO₂/largely crystalline HfO₂ with an oxide layer of 75% Ba and 25% Eu", "family": "dipole layers between amorphous silica and largely crystalline hafnia", "design": {"dopant": "Eu", "codopant": "Ba", "share": 75}, "added_cations_1e14_per_cm2": {"Ba": 5.44, "Eu": 1.81}, "method": "Learned potentials made this structure. NEP89 quenched the two films, and PET-MAD relaxed them, and then, with every mass set to 25 u, melted the middle of the stack at 5000 K, held it at 3200 K for 4.5 ps, cooled it to 1400 K in 9 ps and then to 100 K, and relaxed it. r²SCAN in VASP at 420 eV (PAW, Γ point, dipole correction) then relaxed it for up to 12 steps, towards 0.12 eV/Å. Atoms tagged 0 stayed where the potentials put them, and those tagged 2 moved as one body. A threshold shift is the vacuum step of a blank, which is the same stack with a layer of HfO₂, less this stack's. The learned potential is poor for open 4f shells, so it melted Y in place of Eu, and only the DFT relaxation tells the two apart. There Eu is trivalent, with its 4f electrons held in the core, so their levels are left out of the gap. Our DFT code has no PAW file of Eu, Gd or Yb with 4f in the core, so VASP calculated these cells. The undoped ones are our DFT code's.", "check_against_measurements": "This method missed its check: for six elements, differences between mean shifts were 0.32 V off, where 0.25 was allowed and predicting no change gives 0.44. That supports a large change's direction, and not its size. The other quantities are unchecked. No measured shift was compared for Ba. No measured shift was compared for Eu.", "limits": "There is no silicon channel, gate metal or fixed charge, and the layer was put at the interface by hand. The potentials have no explicit long-range electrostatics. PET-MAD's energies favour large dipoles more than r²SCAN's do, so it probably exaggerates differences between layers. The slab's free faces can set its gap. The melt's height is fixed by an assumed volume for each oxide, which the added thickness mostly repeats.", "note": "This is one small glass. Its step scatters from glass to glass by 0.6 to 1.2 V, depending on the layer, so only the mean of many is a prediction. A state's shares are of its weight inside VASP's PAW spheres, and another division would give other shares.", "zero_of_the_shifts": "The blank only adds HfO₂ to HfO₂, which should shift nothing, yet its vacuum step lies 0.26 ± 0.05 V from that of the stack with no layer, for an unknown cause. So the zero of these shifts is unsure by about that much, and those from the blank were mostly more negative than the measured ones.", "threshold_shift_of_all_cells_V": {"mean": -1.198, "standard_error": 0.086, "cells": 127, "mean_from_the_stack_with_no_layer": -0.934}, "r2SCAN": {"vacuum_step_hafnia_less_silica_eV": 0.39, "slab_gap_eV": 3.625, "highest_filled_state_shares": {"O": 0.89, "Si": 0.0, "Hf": 0.03, "Ba": 0.03, "Eu": 0.05}, "lowest_empty_state_shares": {"O": 0.53, "Si": 0.43, "Hf": 0.01, "Ba": 0.02, "Eu": 0.01}, "threshold_shift_V": -2.181, "largest_force_left_eV_per_angstrom": 0.215, "dopants": {"Ba": {"effective_coordination_number": 5.13, "oxygen_bond_angstrom": 2.683, "share_of_its_oxygens_on_Si": 0.46, "share_of_its_oxygens_on_Hf": 0.58}, "Eu": {"effective_coordination_number": 6.24, "oxygen_bond_angstrom": 2.348, "share_of_its_oxygens_on_Si": 0.42, "share_of_its_oxygens_on_Hf": 0.67}}, "Si_O_Si_bridges": 43, "oxygens_on_one_Si": 10, "O_O_bonds": 0}, "structure_from_the_learned_potentials": {"cell_angstrom": [10.5, 10.5, 30.0], "elements": "O O Si O Si O Si O O O O Si O Si O O Si O O O O O O Si O O O O Si O O O Si Si Si O O Si O O Si O Si O O Si Si O O Si O Si Si O Si Si O O O O O O O O O O O Si O O Si Si Hf O O Hf O Hf Hf O O O O O O Hf O Hf O O O O O Hf Hf O Hf Hf O O Hf Hf O O Hf Hf Hf O O Hf O Hf O O O O O O Hf Hf O O O Hf O Hf O O O O O O O O O O O O Hf O O O Hf Hf O Ba O Eu Ba O O O Eu O O Ba O Ba Ba Ba O", "tags": "11100011000100101010111111001111011110100100110001010000101110011011010122222211221222221121222212211121121121211122221212121121112111112112112111111111111111111", "positions_angstrom": [[7.608, 3.0, 10.596], [3.271, 5.675, 10.167], [0.018, 6.124, 12.993], [10.055, 2.446, 9.197], [4.059, 4.326, 6.247], [10.076, 6.903, 8.039], [2.281, 6.645, 10.986], [8.335, 1.84, 12.868], [9.13, 8.247, 6.161], [6.52, 6.773, 8.002], [8.006, 0.011, 6.093], [4.376, 8.775, 10.812], [5.602, 4.932, 6.182], [1.937, 6.441, 5.94], [1.268, 7.463, 9.997], [5.473, 0.71, 6.83], [5.15, 10.01, 13.436], [7.048, 4.171, 8.234], [6.953, 5.428, 10.69], [9.766, 10.467, 7.946], [8.921, 0.728, 10.56], [5.386, 7.953, 9.886], [3.466, 9.727, 9.855], [3.074, 0.791, 9.712], [5.003, 3.843, 9.82], [1.043, 4.53, 17.351], [3.003, 5.303, 5.401], [2.064, 6.485, 7.565], [8.779, 2.197, 11.378], [1.005, 0.354, 13.874], [2.081, 3.486, 9.739], [5.099, 3.037, 12.847], [3.913, 1.186, 6.674], [7.824, 6.673, 11.399], [6.649, 4.08, 9.824], [6.585, 0.13, 13.91], [0.244, 7.493, 13.755], [9.46, 9.825, 6.456], [6.995, 7.267, 12.58], [7.665, 1.368, 8.287], [1.809, 9.397, 6.197], [8.014, 7.736, 10.1], [6.841, 5.403, 7.179], [6.835, 9.361, 8.206], [9.342, 6.214, 11.828], [0.846, 2.524, 10.225], [6.793, 7.977, 9.061], [0.389, 10.054, 5.672], [3.007, 0.001, 5.964], [7.791, 1.141, 14.237], [3.948, 2.685, 5.955], [3.485, 4.3, 9.333], [1.074, 7.456, 8.4], [0.328, 6.162, 5.634], [9.141, 1.09, 8.962], [9.542, 6.713, 6.512], [5.262, 9.576, 11.875], [3.537, 4.511, 7.728], [8.406, 4.774, 17.131], [7.55, 2.3, 15.323], [10.337, 2.799, 11.527], [3.166, 1.264, 8.119], [1.465, 8.93, 7.76], [2.45, 2.739, 12.598], [3.322, 7.757, 11.594], [2.218, 7.992, 5.435], [3.982, 1.562, 10.811], [0.056, 0.836, 15.078], [8.254, 5.712, 6.399], [1.508, 1.017, 10.206], [6.946, 0.243, 7.336], [3.926, 2.081, 12.396], [9.813, 8.864, 24.161], [2.81, 2.367, 22.592], [8.059, 4.771, 24.588], [8.062, 0.957, 23.073], [9.808, 2.369, 22.59], [4.561, 0.957, 23.076], [2.84, 1.97, 20.435], [8.059, 1.516, 20.826], [2.81, 7.615, 22.576], [1.062, 10.009, 24.593], [8.081, 6.454, 20.89], [8.065, 10.013, 24.594], [9.812, 5.088, 22.773], [6.312, 8.866, 24.165], [6.31, 10.342, 22.784], [1.063, 6.203, 23.056], [4.218, 3.444, 20.008], [2.88, 4.938, 14.566], [4.558, 10.013, 24.599], [6.615, 4.047, 19.509], [9.817, 7.615, 22.573], [2.812, 3.62, 24.174], [6.311, 3.624, 24.169], [8.059, 2.327, 24.545], [9.934, 2.279, 20.411], [9.81, 3.622, 24.172], [9.813, 10.342, 22.777], [10.356, 2.488, 15.218], [2.739, 7.735, 20.454], [8.602, 4.115, 15.326], [4.563, 2.325, 24.549], [4.688, 0.63, 16.433], [8.135, 5.324, 19.084], [1.062, 0.956, 23.072], [0.874, 5.154, 19.233], [0.999, 6.328, 20.998], [1.061, 7.567, 24.532], [9.819, 7.83, 20.485], [1.062, 4.765, 24.589], [1.66, 3.494, 14.261], [6.033, 1.197, 18.739], [4.33, 8.915, 20.044], [6.312, 5.089, 22.768], [8.064, 7.573, 24.527], [6.307, 2.368, 22.589], [2.813, 5.086, 22.775], [4.739, 5.211, 19.212], [8.062, 6.206, 23.054], [8.178, 8.941, 20.119], [4.563, 4.77, 24.59], [6.418, 6.522, 18.833], [2.811, 8.864, 24.164], [1.068, 8.743, 20.098], [6.305, 8.035, 20.156], [1.057, 2.322, 24.546], [4.647, 6.471, 20.872], [9.864, 6.611, 18.841], [7.066, 5.019, 14.689], [6.313, 7.618, 22.575], [2.715, 6.202, 19.071], [1.432, 3.289, 19.731], [2.888, 1.093, 18.648], [9.912, 1.719, 18.555], [10.304, 4.834, 14.009], [4.565, 7.572, 24.527], [6.168, 8.992, 18.278], [6.152, 2.255, 20.35], [2.811, 10.34, 22.78], [1.029, 1.124, 21.013], [4.584, 1.071, 21.015], [4.562, 6.204, 23.054], [4.505, 10.242, 18.209], [4.557, 5.303, 17.259], [2.164, 6.642, 16.347], [3.374, 8.933, 17.1], [1.243, 2.275, 17.513], [5.9, 7.31, 16.308], [9.026, 0.206, 14.798], [4.534, 8.912, 14.409], [9.568, 4.208, 19.956], [2.938, 10.412, 15.447], [4.013, 0.719, 13.384], [1.411, 5.844, 12.071], [8.22, 0.027, 17.957], [0.722, 0.276, 16.433], [10.279, 9.411, 12.242], [5.087, 5.55, 12.929], [5.031, 3.114, 15.898], [2.512, 2.289, 15.586]]}, "structure_after_r2SCAN": {"cell_angstrom": [10.5, 10.5, 30.0], "elements": "O O Si O Si O Si O O O O Si O Si O O Si O O O O O O Si O O O O Si O O O Si Si Si O O Si O O Si O Si O O Si Si O O Si O Si Si O Si Si O O O O O O O O O O O Si O O Si Si Hf O O Hf O Hf Hf O O O O O O Hf O Hf O O O O O Hf Hf O Hf Hf O O Hf Hf O O Hf Hf Hf O O Hf O Hf O O O O O O Hf Hf O O O Hf O Hf O O O O O O O O O O O O Hf O O O Hf Hf O Ba O Eu Ba O O O Eu O O Ba O Ba Ba Ba O", "tags": "11100011000100101010111111001111011110100100110001010000101110011011010122222211221222221121222212211121121121211122221212121121112111112112112111111111111111111", "positions_angstrom": [[7.581, 3.023, 10.576], [3.24, 5.679, 10.176], [-0.022, 6.191, 12.936], [10.055, 2.446, 9.197], [4.059, 4.326, 6.247], [10.076, 6.903, 8.039], [2.268, 6.679, 10.988], [8.222, 1.867, 12.834], [9.13, 8.247, 6.161], [6.52, 6.773, 8.002], [8.006, 0.011, 6.093], [4.361, 8.783, 10.786], [5.602, 4.932, 6.182], [1.937, 6.441, 5.94], [1.269, 7.466, 9.981], [5.473, 0.71, 6.83], [4.994, 10.062, 13.378], [7.048, 4.171, 8.234], [6.912, 5.453, 10.688], [9.766, 10.467, 7.946], [8.891, 0.746, 10.558], [5.39, 7.954, 9.881], [3.453, 9.715, 9.814], [3.049, 0.777, 9.692], [4.982, 3.876, 9.812], [0.789, 4.868, 17.036], [3.003, 5.303, 5.401], [2.064, 6.485, 7.565], [8.744, 2.219, 11.368], [0.602, 0.384, 13.704], [2.038, 3.513, 9.68], [5.004, 3.031, 12.823], [3.913, 1.186, 6.674], [7.821, 6.671, 11.354], [6.619, 4.096, 9.82], [6.405, 0.247, 13.847], [0.131, 7.552, 13.728], [9.46, 9.825, 6.456], [7.094, 7.427, 12.525], [7.665, 1.368, 8.287], [1.809, 9.397, 6.197], [8.033, 7.728, 10.057], [6.841, 5.403, 7.179], [6.835, 9.361, 8.206], [9.334, 6.218, 11.746], [0.848, 2.532, 10.253], [6.793, 7.977, 9.061], [0.389, 10.054, 5.672], [3.007, 0.001, 5.964], [7.552, 1.317, 14.216], [3.948, 2.685, 5.955], [3.453, 4.314, 9.335], [1.074, 7.456, 8.4], [0.328, 6.162, 5.634], [9.141, 1.09, 8.962], [9.542, 6.713, 6.512], [5.242, 9.61, 11.834], [3.537, 4.511, 7.728], [8.133, 5.162, 16.878], [7.336, 2.516, 15.249], [10.292, 2.836, 11.527], [3.166, 1.264, 8.119], [1.465, 8.93, 7.76], [2.351, 2.768, 12.361], [3.342, 7.758, 11.582], [2.218, 7.992, 5.435], [4.0, 1.578, 10.724], [-0.2, 0.952, 14.962], [8.254, 5.712, 6.399], [1.502, 1.031, 10.179], [6.946, 0.243, 7.336], [3.841, 2.1, 12.296], [9.602, 9.271, 23.82], [2.598, 2.774, 22.251], [7.847, 5.178, 24.247], [7.851, 1.364, 22.732], [9.597, 2.776, 22.248], [4.349, 1.364, 22.735], [2.639, 2.38, 20.138], [7.841, 1.896, 20.494], [2.599, 8.022, 22.235], [0.85, 10.416, 24.252], [7.863, 6.843, 20.589], [7.853, 10.42, 24.253], [9.601, 5.495, 22.432], [6.101, 9.273, 23.824], [6.099, 10.749, 22.442], [0.852, 6.61, 22.715], [4.014, 3.819, 19.645], [2.8, 4.928, 14.345], [4.347, 10.42, 24.257], [6.412, 4.432, 19.242], [9.605, 8.022, 22.232], [2.601, 4.027, 23.833], [6.1, 4.031, 23.828], [7.848, 2.734, 24.204], [9.717, 2.692, 20.12], [9.599, 4.028, 23.83], [9.602, 10.749, 22.436], [10.154, 2.613, 15.038], [2.538, 8.103, 20.11], [8.534, 4.271, 15.208], [4.352, 2.732, 24.208], [4.526, 0.704, 16.171], [7.93, 5.698, 18.832], [0.85, 1.363, 22.73], [0.662, 5.533, 18.913], [0.803, 6.716, 20.655], [0.85, 7.974, 24.19], [9.646, 8.208, 20.17], [0.851, 5.172, 24.248], [1.527, 3.563, 14.002], [5.782, 1.637, 18.386], [4.16, 9.27, 19.853], [6.1, 5.496, 22.427], [7.853, 7.98, 24.186], [6.096, 2.775, 22.248], [2.602, 5.492, 22.434], [4.554, 5.595, 18.921], [7.851, 6.613, 22.713], [7.997, 9.298, 19.862], [4.352, 5.176, 24.249], [6.223, 6.89, 18.584], [2.6, 9.271, 23.823], [0.875, 9.122, 19.791], [6.138, 8.377, 19.936], [0.846, 2.729, 24.205], [4.428, 6.829, 20.563], [9.64, 6.975, 18.539], [7.158, 5.118, 14.282], [6.102, 8.025, 22.234], [2.529, 6.525, 18.75], [1.22, 3.678, 19.428], [2.746, 1.464, 18.369], [9.606, 2.19, 18.25], [10.25, 4.892, 13.908], [4.354, 7.979, 24.186], [5.988, 9.346, 18.077], [5.939, 2.641, 20.034], [2.6, 10.747, 22.439], [0.816, 1.536, 20.675], [4.377, 1.469, 20.684], [4.351, 6.611, 22.713], [4.31, 10.521, 18.04], [4.452, 5.653, 16.947], [2.149, 6.817, 16.018], [3.093, 9.186, 17.108], [1.032, 2.567, 17.27], [5.989, 7.572, 16.125], [8.724, 0.347, 14.871], [4.402, 8.922, 14.318], [9.377, 4.612, 19.681], [2.656, 10.49, 15.319], [3.818, 0.714, 13.233], [1.38, 5.893, 12.066], [7.996, 0.405, 17.769], [0.489, 0.448, 16.324], [9.399, 9.325, 12.521], [5.058, 5.551, 12.917], [4.82, 3.19, 15.959], [2.331, 2.366, 15.317]]}, "run_times": ["melt and quench of 2 cells with the learned potential PET-MAD, 64 runs (161 atoms): 1,944 to 5,264 s each on 4 vCPUs (AMD EPYC, Intel Xeon).", "r²SCAN relaxation in VASP, 128 runs (161 atoms): 1,142 to 6,429 s each on 16 vCPUs (AMD EPYC, Intel Xeon).", "HSE06 single point in VASP, 4 runs (161 atoms): 1,401 to 2,580 s each on 16 vCPUs (AMD EPYC)."]}